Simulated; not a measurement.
{"formula": "TiPdZn", "space_group": "Ama2", "property": "orbital make-up of the electronic states", "method": {"name": "r²SCAN, with Löwdin's projections of the states", "program": "our DFT code", "known_error": "In our tests on 61 crystals, our DFT code and VASP agreed within 0.05 eV on a centre and 1 point on a share nine times in ten, but another choice of orbitals often changes a share by 10 to 60% of itself, and typically moves a centre by 0.1 eV, or by 0.3 for an early metal's d and 0.7 for a metal's p."}, "notes": ["Our DFT code projects the states on free atoms' orbitals, made orthogonal by Löwdin's method, and our own script averages over energy, so counts and shares are approximate.", "A shell's centre is the mean energy of the middle 80% of its filled states, over all its element's atoms, and its marks are the means around their 10% and 90% points. Its count includes its share of the bonds, so a formally empty shell has one too.", "In our tests against measurement (in arXiv:1505.05245 and arXiv:2007.11150), r²SCAN put the d states of Zn and Cd 1.6 to 3.2 eV too high.", "Energies are from the Fermi level, and states are counted down to −12 eV, or −17 for Ti 3d and Zn 3d. A shell may have gaps between its marks, so its centre is a mean and needn't be a level. Weight in a distant band can pull a mark far out, and the centre too.", "Densities of states are of both spins, and are converged to about 5%, except beside narrow peaks and in dips. Those at the Fermi level are averaged over about 0.1 eV, so beside a steep edge they take in its tail.", "The rest of the states lies in shells that aren't named, such as most elements' outer s, or in no orbital, as between the atoms. Most metals' empty p shells aren't projected on, so their neighbours' counts and shares take in part of that weight.", "The remaining notes are on the crystal's structure and ground state.", "r²SCAN can give a metal moments that are too large, or that the real one lacks, and can choose the wrong order."], "caution": "The crystal's structure or ground state is in some doubt; see the notes after the results.", "structure": {"cell": {"a": 4.586, "b": 4.694, "c": 8.29}, "sites": [["Ti", "4b", 0.25, 0.2087, 0], ["Pd", "4b", 0.25, 0.1991, 0.3274], ["Zn", "4b", 0.25, 0.2027, 0.6686]], "relaxed_in": "r²SCAN", "starting_structure": "a calculated one from the Alexandria database"}, "values": {"filled_shells": {"Ti 3d": {"electrons_per_atom": 3.0, "centre_eV": -1.97, "lower_mark_eV": -5.1, "upper_mark_eV": -0.4}, "Pd 4d": {"electrons_per_atom": 9.3, "centre_eV": -3.85, "lower_mark_eV": -5.2, "upper_mark_eV": -2.4}, "Zn 3d": {"electrons_per_atom": 9.9, "centre_eV": -7.71, "lower_mark_eV": -7.9, "upper_mark_eV": -7.3}}, "states_at_the_fermi_level_per_eV_per_atom": 0.42, "mean_states_per_eV_per_atom_in_ranges_from_the_fermi_level": {"−1.5 to 0 eV": 0.58, "−0.3 to 0 eV": 0.38, "0 to 0.3 eV": 0.51, "0 to 1.5 eV": 1.0}, "shares_at_the_fermi_level_percent": {"Ti 3d": 72, "Pd 4d": 9, "Zn 3d": 1, "the rest": 18}, "states_at_the_fermi_level_per_eV_per_atom_of_its_element": {"Ti 3d": 0.91, "Pd 4d": 0.11, "Zn 3d": 0.011}}, "ground_state": {"method": "r²SCAN", "program": "our DFT code", "energy_above_hull_meV_per_atom": 21, "magnetic_order": "antiferromagnetic"}, "notes_on_the_results": {"notes": ["Within 1.5 eV of the Fermi level the density of states, per eV and atom and averaged over about 0.1 eV, is highest (1.59) at +1.00 eV. Within 1.5 eV of the Fermi level it is lowest (0.38) at −0.15 eV.", "The remaining notes are on the crystal's structure and ground state.", "The crystal lies 21 meV per atom above another structure of this formula, one built by analogy with a form of TiPtAl, in space group P6_3/mmc."]}, "run_times": {"this_property": ["Our DFT code, r²SCAN single point with density of states (12 atoms, 320 k-points, 1,568-point k-mesh for the density of states, spin-polarised): 4.0 min on 16 vCPUs (Intel Xeon)."]}}